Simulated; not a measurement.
{"defect": "Ga in place of Al", "place": "0.4 Å into the amorphous Al₂O₃ from interface 2, amorphous InGaZnO₄ over amorphous Al₂O₃", "stack": "amorphous Al₂O₃ on amorphous InGaZnO₄", "series": ["Ga on the Al site of amorphous Al₂O₃ in a stack of amorphous Al₂O₃ on amorphous InGaZnO₄, by its depth at interface 2, amorphous InGaZnO₄ over amorphous Al₂O₃"], "model": "The clean cell has 270 atoms and is 11.0 × 11.0 Å in the plane. It repeats 14 Å of amorphous InGaZnO₄ and 11 Å of amorphous Al₂O₃, with no vacuum. The periodic stack has 14 Å of amorphous InGaZnO₄ and 11 Å of amorphous Al₂O₃, with two abrupt interfaces and no hydrogen. Both glasses were melted and quenched together, with walls to keep their cations from mixing, on the learned potential NEP89, and then annealed on the learned potential PET-MAD, while a restraint kept the layers from polarising along the normal. This one was chosen from 8 that r²SCAN relaxed, by their energies, gaps, built-in fields and odd coordinations. r²SCAN aged it by keeping whichever of 630 local disturbances lowered it, and relaxed its atoms and its period at a fixed area. The disorder of so small a cell leaves a built-in field of about 0.4 V/nm in the amorphous InGaZnO₄, in r²SCAN. It is one model of many possible local structures.", "method": "Plane-wave PAW DFT in our DFT code, with waves that fade out about a cutoff of 510 eV and end at 561, the one k-point (¼, ¼, ¼) and 0.01 eV of Gaussian smearing. The meta-GGA r²SCAN and the screened hybrid HSE06 each relaxed all the atoms, at a fixed lattice. The learned potential PET-MAD, which knows no charge, relaxed 48 starts near this site and proposed 10 forms. Rough neutral single points, and then the relaxed states' orbitals, suggested which charges could be stable with the Fermi level between about -0.1 and 4.2 eV on HSE06's scale below. No charge past ±4 was tried, nor past ±2 in a cell that differs from the clean one only by an O atom or an added H. r²SCAN relaxed the likeliest forms, and some that were built by rule, with the charge 0 or −1. In each charge that it held, it also relaxed any new form among the lowest two that another learned potential found from those forms and 32 or more distortions. That search had two rounds, whose starts and forms are counted together, repeats included. The second had more and other distortions, and handed up to twice as many forms to r²SCAN. HSE06 relaxed the lowest of them and further starts, with the charge 0 or −1. Each charge's lowest state was then solved again, in every functional, with a free spin and a search for lower electronic states. A charge counts only if it stays at the defect. Its periodic images are removed by this study's own solution of Komsa and Pasquarello's model, with a Gaussian charge and a fitted dipole between layers of calculated permittivity, lined up at the far atoms. As a check, HSE06 relaxed each state again in a cell of twice the area, without that search. A layer's band edges are calculated apart, in the same functional on a k-mesh, and lined up by the potential at its inner atoms. They are the bulk material's, and lack a thin layer's confinement, though a monolayer's are those of the lone sheet. A crystal's have r²SCAN's shift from spin–orbit coupling, which nothing else has, and a glass's lie in the tails of its bands. No energy has vibrations or temperature.", "known_errors": "Against 10 measured levels of dangling bonds at Si and SiC under SiO₂, HSE06 was 0.58 eV off on average (28% of the gap). That failed our check, as it did no better between like cases than predicting no change. On Si its +1/0 levels were on average 0.31 eV too low (28%), and its 0/−1 levels 0.13 eV too high (12%). On SiC those of a C adatom over a second-layer C, which may not be the measured centre, were 2.01 eV too high (62%). Against 46 measured levels of main-group defects in bulk crystals, placed in the middle of such stacks' channels, HSE06 gave a value for 43, and was 0.13 eV off on average (7% of the gap). That missed our marks, but beat predicting no change between like cases. Against 24 measured levels of transition metals placed likewise, HSE06 was 0.18 eV off on average (13% of the gap). That passed our check. Against 9 measured levels in insulators, which are less surely assigned, HSE06 gave a value for 7, and was 0.54 eV off on average (8% of the insulator's calculated gap), mostly too low. That missed our marks, but beat predicting no change between like cases. Against 36 measured valence offsets at insulators, HSE06 was 0.73 eV off on average (36% of their size), mostly too low. That missed our marks, but beat predicting no change between like cases. HSE06's isotropic hyperfine couplings were a median of 22% from 9 measured ones. That missed our marks, but beat predicting no change between like cases. This stack's HSE06 barrier for holes from amorphous InGaZnO₄ into amorphous Al₂O₃, as a mean over its interfaces, is 1.21 eV (127%) under one laboratory's measurement, and has the opposite sign, so which side's band edge is the higher is probably wrong here. A 4×4 k-mesh moved r²SCAN's formation energies of seven defects by up to 0.03 eV (about 1%) in a stack on Si that is 12 Å wide, and a Si vacancy's by 0.18 eV (about 5%) in one of 11 Å. The search for forms had one round unless the method says two, and it can miss a lower one, above all in a glass. After one round, a harder search put some charge over 0.1 eV lower in r²SCAN in 18 of 70 random defects, by 0.55 eV on average (19% of those formation energies) and up to 1.3. After two, a third round did so in 8 of 50 others, by 0.47 eV on average (23% of those formation energies) and up to 1.0. A state with fewer than two unpaired electrons had our DFT code's light search for lower electronic states, and its standard one lowered none of 180 such states. In 139 defects, VASP's r²SCAN levels on the same structures differed by 0.02 eV on average (0.8% of the first layer's HSE06 gap).", "notes": ["None of the other charges that were tried gave HSE06 a deep level in that range. This cell can't show a shallow level.", "The defect may have further levels in its own layer's wider gap, since a charge whose orbital lies in the bands of amorphous InGaZnO₄ can't be kept on it here.", "In HSE06 the valence band of amorphous Al₂O₃ reaches into the gap of amorphous InGaZnO₄, to 0.15 eV, so a level or a Fermi level under that lies in that band."], "conventions": "Edges, levels and orbitals count from each functional's own valence edge of amorphous InGaZnO₄, where that layer comes nearest to the defect. A formation energy has the Fermi level there, and exchanges atoms with α-Ga and fcc Al. A solid element has its r²SCAN structure, a dense k-mesh, and no spin unless it's Cr, Mn, Fe, Co or Ni. A hybrid's energy for a metal is a doubtful zero, as the program often warned there of an unstable state, and its search lowered Co and Ni by 0.1 to 0.3 eV an atom. Atoms keep their numbers in the clean stack. The near atoms' places count from the defect's centre, with z across the layers. Each is at its periodic image nearest that, so a bond may cross the cell's edge. An IAO charge is an atom's charge in our DFT code's intrinsic atomic orbitals.", "the_site_in_the_clean_stack_in_HSE06": {"atoms": [{"atom": "Al181", "bonds_angstrom": ["O 1.728", "O 1.745", "O 1.775", "O 1.779"], "bond_angles_degrees": [103.2, 106.9, 107.5, 108.1, 113.4, 117.9], "iao_charge": 1.31}]}, "band_edges_eV": {"HSE06": {"amorphous InGaZnO₄": {"valence": 0.0, "conduction": 2.62}, "amorphous Al₂O₃": {"valence": 0.15, "conduction": 5.58}}, "HISS": {"amorphous InGaZnO₄": {"valence": 0.0, "conduction": 3.55}, "amorphous Al₂O₃": {"valence": 0.08, "conduction": 6.59}}, "TASK": {"amorphous InGaZnO₄": {"valence": 0.0, "conduction": 2.47}, "amorphous Al₂O₃": {"valence": 0.04, "conduction": 6.16}}, "r²SCAN": {"amorphous InGaZnO₄": {"valence": 0.0, "conduction": 1.51}, "amorphous Al₂O₃": {"valence": 0.12, "conduction": 4.49}}}, "lowest held charges as the Fermi level rises through the gap of amorphous InGaZnO₄": {"HSE06": ["0"], "HISS": ["0"], "TASK": ["0"], "r²SCAN": ["0"]}, "charge_states": [{"charge": "0", "formation_energy_eV": {"HSE06": 3.02, "HISS": 3.17, "r²SCAN": 3.09}, "in_HSE06": {"net_spin_moment_mu_B": 0, "atoms": [{"atom": "Ga271", "bonds_angstrom": {"O135": 1.795, "O114": 1.815, "O208": 1.852, "O194": 1.852}, "bond_angles_degrees": [102.5, 107.0, 107.6, 107.7, 113.1, 119.2], "iao_charge": 1.13}], "new_bonds_angstrom": {"O114–Ga271": 1.82, "O135–Ga271": 1.8, "O194–Ga271": 1.85, "O208–Ga271": 1.85}, "largest_move_of_a_host_atom_angstrom": {"within 5 Å": 0.09, "beyond": 0.02}, "included_correction_for_periodic_images_eV": 0.0, "near_atoms_angstrom": {"Ga271": [0.0, 0.0, 0.0], "O135": [-0.89, -1.05, 1.15], "O114": [1.07, 1.31, 0.66], "O208": [-1.25, 0.95, -0.98], "O194": [1.05, -1.11, -1.05], "O73": [-1.53, -1.75, -1.58], "Al160": [0.01, -2.48, -1.49], "Al166": [-2.43, -0.3, -1.57], "Al177": [2.74, -0.76, -1.45], "Zn46": [0.34, 3.04, 1.09], "Al185": [-1.22, 2.65, -1.49], "In28": [2.86, 0.86, 1.5], "O267": [2.49, 0.86, -2.21], "Ga5": [-0.9, -2.95, 1.53], "In32": [-3.01, -0.72, 1.51], "Al158": [1.02, 1.4, -3.06], "O89": [0.11, -3.62, -0.1]}}, "change of HSE06's formation energy in a cell of twice the area, eV": 0.0, "higher_forms_without_the_electronic_search": {"r²SCAN": [{"eV_higher": 0.92, "net_spin_moment_mu_B": 0, "new_bonds_angstrom": {"O114–Ga271": 1.81, "O135–Ga271": 1.78, "O139–Al141": 2.04, "Al160–O236": 1.88, "O194–Ga271": 1.86, "O208–Ga271": 1.87}, "broken_bonds_angstrom": {"O89–Al160": 3.21, "Al150–O236": 2.93}}]}}], "to_add_to_HSE06's_formation_energies_eV": {"with Al from amorphous Al₂O₃ that is in equilibrium with the element O": -7.49}, "charges_tried_and_not_held": {"HSE06": {"−1": "an electron lay in the stack's own empty states, wholly or in part"}, "r²SCAN": {"−1": "an electron lay in the stack's own empty states, wholly or in part"}}, "agreement_of_the_functionals": {"formation_energies_of_one_sign": "1 of 1"}, "run_times": ["r²SCAN relaxation in our DFT code, 6 runs (270 atoms): 71 to 367 s each on 16 vCPUs (AMD EPYC, AMD EPYC 9755, Intel Xeon, Intel Xeon 6975P-C).", "search of the defect's forms with the learned potential PET-MAD, 2 runs (270 atoms): 254 to 283 s each on 16 vCPUs (AMD EPYC, Intel Xeon).", "r²SCAN single point with a search for lower states in our DFT code, 2 runs (270 atoms): 135 to 284 s each on 16 vCPUs (AMD EPYC, Intel Xeon 6975P-C).", "r²SCAN rough single points on the proposed forms in our DFT code, 3 runs (270 atoms): 32 to 102 s each on 16 vCPUs (AMD EPYC).", "relaxations with a learned potential, and not DFT, 2 runs (270 atoms): 9 to 13 s each on one shared H100.", "HSE06 relaxation in our DFT code (270 atoms): 19 s on one H200.", "HSE06 single point with a search for lower states in our DFT code (270 atoms): 35 s on one H200.", "HSE06 relaxation in our DFT code (270 atoms): 387 s on 16 vCPUs (Intel Xeon).", "HSE06 relaxation in our DFT code (270 atoms): 439 s on 32 vCPUs (AMD EPYC).", "HSE06 single point with a search for lower states in our DFT code (270 atoms): 756 s on 32 vCPUs (AMD EPYC).", "HISS single point with a search for lower states in our DFT code, 2 runs (270 atoms): 51 to 63 s each on one H100.", "TASK single point with a search for lower states in our DFT code (270 atoms): 13 s on one H100.", "TASK single point with a search for lower states in our DFT code (270 atoms): 129 s on 16 vCPUs (AMD EPYC).", "HSE06 relaxation in our DFT code (540 atoms): 555 s on 60 vCPUs (Intel Xeon).", "HSE06 relaxation in our DFT code (540 atoms): 31 s on one H100."]}